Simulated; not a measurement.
{"formula": "Mn7SiO12", "space_group": "I4_1/acd", "property": "relaxed structure and ground state", "method": {"name": "r²SCAN", "program": "dft", "in_general": "The crystal is relaxed with density functional theory in a plane-wave PAW code, using r²SCAN, a meta-GGA functional, with spin. DFT starts from a learned potential's guess (PET-MAD or PET-OMat) where that lies near the starting structure, and from the starting structure too where the guess goes far. A few collinear magnetic orders are tried wherever a moment survives, and the relaxation keeps the starting symmetry unless such an order lowers it. All this is at 0 K, for perfectly ordered crystals, without zero-point energy, spin–orbit coupling, a Hubbard U or long-range dispersion forces."}, "values": {"volume_Å3_per_atom": 10.42, "density_g_per_cm3": 4.82, "formation_energy_eV_per_atom": -2.233, "cohesive_energy_eV_per_atom": 5.3, "band_gap_eV": 0.39, "least_direct_gap_eV": 0.39, "magnetic_order": "ferromagnetic", "net_spin_moment_μB_per_formula_unit": 29.0, "largest_atomic_spin_moment_μB": 4.09}, "structure": {"origin_choice": 2, "cell": {"a": 9.448, "c": 18.682}, "sites": [["Mn", "8b", 0, 0.25, 0.125], ["Mn", "16c", 0, 0, 0], ["Mn", "16e", 0.0363, 0, 0.25], ["Mn", "16f", 0.2313, 0.4813, 0.125], ["Si", "8a", 0, 0.25, 0.375], ["O", "32g", 0.0773, 0.1335, 0.9252], ["O", "32g", 0.1015, 0.1024, 0.6945], ["O", "32g", 0.1452, 0.0712, 0.0568]], "relaxed_in": "r²SCAN", "starting_structure": "a measured one from the Crystallography Open Database", "before_relaxation": {"space_group": "I4_1/acd", "origin_choice": 2, "cell": {"a": 9.427, "c": 18.695}, "sites": [["Mn", "8b", 0, 0.25, 0.125], ["Mn", "16c", 0, 0, 0], ["Mn", "16e", 0.0337, 0, 0.25], ["Mn", "16f", 0.2326, 0.4826, 0.125], ["Si", "8a", 0, 0.25, 0.375], ["O", "32g", 0.078, 0.134, 0.9254], ["O", "32g", 0.105, 0.1003, 0.6961], ["O", "32g", 0.1452, 0.0734, 0.0568]]}}, "measured": ["Measured at an unlisted temperature: a = 9.427 Å and c = 18.695 Å (Miletich et al., Physics and Chemistry of Minerals, 1998; COD 9006542). The relaxed volume is 0.4% larger. In the measured cell, the relaxed fractional coordinates put every atom within 0.05 Å of its measured place."], "notes_on_the_results": {"notes": ["Relaxed Mn₇SiO₁₂: space group I4_1/acd, 80 atoms in the primitive cell, 10.42 Å³ per atom, 4.82 g/cm³", "Neighbours: Mn1 has 8 O (4 at 2.13 and 4 at 2.52 Å). Mn2 has 6 O (2 at 1.86, 2 at 2.02 and 2 at 2.23 Å) [MnO₆ octahedron, uneven bonds, angles 81 to 99°]. Mn3 and Mn4 have 6 O (4 at 1.92 to 1.98 and 2 at 2.25 to 2.28 Å). Si has 4 O at 1.62 Å [SiO₄ tetrahedron]. O1 has 1 Si at 1.62 Å and 3 Mn (1 at 2.02, 1 at 2.25 and 1 at 2.28 Å). O2 has 4 Mn at 1.93 to 2.23 Å. O3 has 4 Mn (3 at 1.86 to 1.98 and 1 at 2.52 Å). The shortest Mn–Mn distance is 3.09 Å and Mn–Si 3.32 Å.", "Formation energy: −2.233 eV per atom, from antiferromagnetic δ-Mn (space group Im-3m, lower in r²SCAN than its usual form), Si (space group Fd-3m) and O₂ molecules.", "Magnetism: ferromagnetic, with a net moment of 29.00 μB per formula unit (μ₀M = 1.621 T). The moments within atomic spheres, whose radii are about 0.4 of each atom's shortest bond and so grow with it, are Mn1 4.09, Mn2 3.27, Mn3 3.40, Mn4 3.37, O1 0.10, O2 0.05 μB.", "This is the lowest state found from 19 collinear starts. On the structure relaxed from parallel spins, rougher runs with fewer k-points give the states these energies in meV per Mn, by the share of pairs that are opposed: parallel, 0; 1/4 of Mn1–Mn4 at 3.09 Å, 1/4 of Mn2–Mn3 at 3.11 Å and 1/4 of Mn2–Mn4 at 3.45 Å, +11.4; none of Mn1–Mn4 at 3.09 Å, all of Mn2–Mn3 at 3.11 Å and all of Mn2–Mn4 at 3.45 Å, +15.8; all of Mn1–Mn4 at 3.09 Å, none of Mn2–Mn3 at 3.11 Å and none of Mn2–Mn4 at 3.45 Å, +15.9. With each relaxed and with the full k-points, the best other state lies 9.7 meV per Mn higher. The list leaves out further states, from +17.8 up. In the list, the state at +15.9 is a metal.", "Band gap (r²SCAN): 0.39 eV, direct, at a point near k = (0.43, 0.43, 0). Both edges belong to the majority spin. Here k is in the reciprocal axes of the conventional cell."]}, "run_times": {"this_calculation": ["The learned potential PET-OMat, first guess at the structure, which DFT may not use (80 atoms): 14 s on 4 vCPUs (AMD EPYC).", "r²SCAN single point, 26 runs (spin-polarised): from 17 s (80 atoms, 16 k-points, light settings) to 8.6 min (160 atoms, 32 k-points) on 16 vCPUs, summing to 28 min.", "r²SCAN relaxation, 5 runs (spin-polarised): from 41 s (80 atoms, 3×3×3 k-mesh, 5 steps) to 7.0 min (160 atoms, 16 k-points, 6 steps) on 16 vCPUs, summing to 15 min.", "r²SCAN single point with band energies, 3 runs (80 atoms, 64 k-points, spin-polarised): from 92 s (bands at 14 k-points) to 3.3 min (bands at 41 k-points) on 16 vCPUs (Intel Xeon), summing to 7.3 min.", "Together these used 13 vCPU-hours."]}}